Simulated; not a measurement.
{"formula": "YScPt2", "space_group": "Amm2", "property": "Bader charges", "method": {"name": "r²SCAN, with Bader's analysis of the density", "program": "our DFT code", "known_error": "In our tests on over 100 crystals, our DFT code's and VASP's mean charges of an element differed by 0.01 e in the median, and by about 0.3 e at most, in perchlorates, where our DFT code's match a calculation with all the electrons."}, "notes": ["A Bader charge is not an oxidation state: in a salt it's usually smaller, and in an alloy it also counts how the atoms share the space.", "Our own script averages the atoms' charges, and gives any maximum of the density on a bond between two like atoms of a non-metal or metalloid to those atoms.", "Electrons between the atoms, as in an electride, count as an atom's unless the density has a maximum there.", "The values leave out spin–orbit coupling."], "values": {"mean_charges_e": {"Y": 1.74, "Sc": 1.67, "Pt": -1.71}, "mean_basin_volumes_Å3": {"Y": 14.3, "Sc": 11.3, "Pt": 28.0}}, "structure": {"cell": {"a": 4.416, "b": 3.615, "c": 10.232}, "sites": [["Y", "2a", 0, 0, 0], ["Sc", "2b", 0.5, 0, 0.2775], ["Pt", "2a", 0, 0, 0.7291], ["Pt", "2b", 0.5, 0, 0.5546]], "relaxed_in": "r²SCAN", "starting_structure": "a calculated one from the Alexandria database"}, "ground_state": {"method": "r²SCAN", "program": "our DFT code", "energy_above_hull_meV_per_atom": 61, "magnetic_order": "none"}, "notes_on_the_results": {"notes": ["The remaining notes are on the crystal's structure and ground state.", "The crystal lies 61 meV per atom above another structure of this formula, one from our own calculations in space group Cmcm."]}, "run_times": {"this_property": ["Our DFT code, r²SCAN single point with Bader charges (4 atoms, 2,700 k-points): 32 s on 4 vCPUs (AMD EPYC)."]}}